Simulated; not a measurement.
{"formula": "KMnF3", "space_group": "Pnma", "property": "Bader charges", "method": {"name": "r²SCAN+U (U = 1.7 eV on Mn), with Bader's analysis of the density", "program": "our DFT code", "known_error": "In our tests on over 100 crystals, our DFT code's and VASP's mean charges of an element differed by 0.01 e in the median, and by about 0.3 e at most, in perchlorates, where our DFT code's match a calculation with all the electrons."}, "notes": ["A Bader charge is not an oxidation state: in a salt it's usually smaller, and in an alloy it also counts how the atoms share the space.", "Our own script averages the atoms' charges, and gives any maximum of the density on a bond between two like atoms of a non-metal or metalloid to those atoms.", "The remaining notes are on the crystal's structure and ground state.", "In our tests on five chlorides and bromides, the gap in r²SCAN with a U was up to 1.5 eV too narrow. We have tested no fluoride, whose gap may be several eV too narrow.", "r²SCAN+U can choose the wrong magnetic order, or give one to a crystal that really has none."], "structure": {"cell": {"a": 5.906, "b": 8.368, "c": 5.929}, "sites": [["K", "4c", 0.0136, 0.25, 0.4979], ["Mn", "4a", 0, 0, 0], ["F", "4c", 0.4954, 0.25, 0.5436], ["F", "8d", 0.2277, 0.5224, 0.7277]], "relaxed_in": "r²SCAN+U (U = 1.7 eV on Mn)", "starting_structure": "a calculated one from the Materials Project"}, "values": {"mean_charges_e": {"K": 0.9, "Mn": 1.64, "F": -0.85}, "mean_basin_volumes_Å3": {"K": 18.7, "Mn": 9.7, "F": 15.0}}, "ground_state": {"method": "r²SCAN+U", "program": "our DFT code", "energy_above_hull_meV_per_atom": 0, "magnetic_order": "antiferromagnetic"}, "run_times": {"this_property": ["Our DFT code, r²SCAN+U single point with Bader charges (20 atoms, 150 k-points, spin-polarised): 31 s on 16 vCPUs (AMD EPYC)."]}}